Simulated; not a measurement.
{"formula": "HfTi5", "space_group": "P-62m", "property": "optical response and colour of a metal", "method": {"name": "r²SCAN", "program": "dft", "known_error": "In our tests on 21 metals, its reflectance near 633 nm missed the measured one by 4 percentage points in the median, but by 19 to 28 in copper, TiN and AuAl₂, and in an earlier test by 38 in VN."}, "notes": ["The spectrum is that of independent particles, without local fields or spin–orbit coupling. The free electrons' damping isn't calculated, but taken as 0.1 eV. The transitions between bands are smeared by 0.1 eV, and their lifetimes, which would smooth peaks and dips, are left out.", "A reflectance is a flat surface's at normal incidence, and the colour is that of its mirror reflection in daylight. They and ε are means over polarisations. The film is free-standing and has that mean ε, and the sunlight is AM1.5G. The sphere is far smaller than the wavelength, and a value for a range is a mean over photon energy.", "The lowest plasmon is taken as the first energy at which ε₁ rises through zero with an ε₂ under 2, or under 5 if that zero is sharp. The strongest peak of energy loss can lie far higher. Over 8 eV ε₁ often grazes zero, so the plasmon can be many eV wide, and another zero could have counted. Its energy hasn't been tested against measurement."], "values": {"unscreened_plasma_energy_of_free_electrons_eV": 3.33, "polarisation_of_plasmon_and_onset": "none, as they are those of the mean ε", "lowest_plasmon_eV": 9.41, "interband_onset_eV": null, "reflectance_percent": {"450 nm": 58, "550 nm": 60, "633 nm": 61, "650 nm": 61}, "permittivity_at_633_nm": {"ε1": -0.1, "ε2": 31}, "interband_ε2": {"0.5 eV": 35, "0.75 eV": 49, "1 eV": 40, "1.25 eV": 37, "1.5 eV": 32, "2 eV": 30, "3 eV": 16, "5 eV": 7.3}, "plasmonic_quality_−ε1/ε2_at_633_nm": 0.0, "colour_CIELAB": {"L*": 82, "a*": 1, "b*": 2, "C*": 2}, "sunlight_absorbed_by_an_opaque_piece_percent": 40, "daylight_through_a_10_nm_film_percent": 16, "width_of_hyperbolic_range_eV": 0.0, "absorption_of_a_small_sphere_in_water_um2_per_um3": {"400 to 700 nm": 12, "700 to 1350 nm": 3.7}, "mean_interband_ε2_from_800_to_2500_nm": 40}, "structure": {"cell": {"a": 5.18, "c": 4.69}, "sites": [["Hf", "1a", 0, 0, 0], ["Ti", "2c", "1/3", "2/3", 0], ["Ti", "3g", 0.3491, 0, 0.5]], "relaxed_in": "r²SCAN", "starting_structure": "a calculated one from the Open Quantum Materials Database"}, "ground_state": {"method": "r²SCAN", "program": "dft", "energy_above_hull_meV_per_atom": 39, "magnetic_order": "none"}, "notes_on_the_results": {"notes": ["The free electrons' plasma energy is 3.33 eV (3.4 across c and 3.3 along c). The mean ε₁ first rises through zero at 0.50 eV, but with an ε₂ of 44 that is too damped to count as a plasmon. The lowest zero that is sharp, or has little loss, is the plasmon at 9.41 eV. By axis, the lowest plasmons are: 7.37 eV (a zero at 0.59 eV is too damped) across c and none under 8 eV (a zero at 0.37 eV is too damped) along c.", "Up to 8 eV, the mean ε₂ of the transitions between bands has local peaks of 51 at 0.8 eV and 5.2 at 7.7 eV. It is already over 1 at 0.3 eV, the lowest energy that is looked at, so no onset is given. A clear window, in which it stays under 1 just above the plasmon, is looked for only where the plasmon lies under 5 eV.", "At 633 nm, by axis, ε is 4.5 + 33i across c and −9.3 + 25i along c. Depending on the polarisation, it reflects 60% across c and 65% along c, a contrast of 5 points.", "The absorption of a small sphere of it in water has no strong, clear peak between 0.5 and 5 eV, but rises to 71 μm² per μm³ by 5 eV. The sphere's plasmon needs ε₁ near −3.5 and a small ε₂.", "From 0.80 eV to 1.42 eV, ε₁ is negative for one polarisation and positive for another, and that is the widest of several such stretches. But to count as hyperbolic it has to be larger in size than ε₂ in both, and no such range is 0.05 eV wide. Within that stretch it comes nearest at 0.96 eV, where ε is 16 + 35i across c and −16 + 59i along c."]}, "run_times": {"this_property": ["r²SCAN single point with independent-particle optics (6 atoms, 9×9×9 k-mesh, 109 bands, k·p interpolation between the k-points): 64 s on 4 vCPUs (AMD EPYC)."]}}